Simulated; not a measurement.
{"formula": "Ba2ScO3F", "space_group": "I4mm", "property": "point defect", "of": {"defect": "S on F's site"}, "method": {"name": "HSE06 supercell at one k-point, with the atoms held where r²SCAN left them after a search in PBEsol, and corrected for its size", "program": "VASP 6.6.1, with our DFT code for the band gap and the permittivities, and pydefect 0.10.1 for the correction"}, "notes": ["Charges from +3 to −1 were calculated, in a supercell of 63 atoms whose images lie 11.1 Å apart. There, at one mean-value k-point, away from Γ, VASP relaxed 14 defect structures with PBEsol, and then, with r²SCAN, the best at each charge that the defect held. A relaxation stops, often at its first step in the second functional, once it is predicted to gain under 4 meV more in the first or 8 meV in the second, and that gain is counted. One that runs out of steps may have up to 50 meV left. The size correction (after Kumagai and Oba) uses a static permittivity of 12 to 21 by axis.", "Only the nearest neighbours are listed, so longer bonds may be left out.", "The remaining notes are on the crystal's structure and ground state.", "The gap in r²SCAN is typically 20 to 30% too narrow, by our tests."], "caution": "Some of these results are doubtful; see the notes after them.", "structure": {"cell": {"a": 4.148, "c": 13.523}, "sites": [["Ba", "2a", 0, 0, 0], ["Ba", "2a", 0, 0, 0.275], ["Sc", "2a", 0, 0, 0.6258], ["O", "2a", 0, 0, 0.4764], ["O", "4b", 0, 0.5, 0.1447], ["F", "2a", 0, 0, 0.8036]], "relaxed_in": "r²SCAN", "starting_structure": "a calculated one from the Materials Project"}, "values": {"host_band_gap_eV": 5.04, "stable_charges": [1, -1], "transition_levels": [{"charges": "+1/-1", "above_valence_band_eV": 1.35, "below_conduction_band_eV": 3.68}]}, "ground_state": {"method": "r²SCAN", "program": "our DFT code", "energy_above_hull_meV_per_atom": 0, "magnetic_order": "none"}, "notes_on_the_results": {"notes": ["VASP then ran HSE06 on four of the defect's structures and on the perfect cell, with the atoms held. Those are the states that were stable in r²SCAN or might become so, and the hybrid hasn't tested any other charge. The valence-band top is the perfect cell's highest level, moved by r²SCAN's step from its k-point to the true top, and the gap of 5.0 eV is HSE06's by our DFT code.", "As the Fermi level rises through the gap, the defect's charge goes from +1 to −1. (+1/−1) lies 1.35 eV above the valence-band top and 3.68 eV below the conduction-band bottom. It takes more than one electron at once (negative U), and there the charge 0 lies 0.48 eV higher.", "Counting from the valence-band top, the study from r²SCAN's energies, in the same gap, has (+1/−1) at 1.29 eV.", "At a charge of −1, it has 1 Sc at 2.58 Å and 5 Ba at 2.78 to 3.00 Å, where F had 1 Sc at 2.40 Å and 5 Ba at 2.66 to 2.96 Å. At a charge of +1, it has 1 O at 1.71 Å, 1 Sc at 2.57 Å and 2 Ba at 2.90 Å, where F had 1 Sc at 2.40 Å and 5 Ba at 2.66 to 2.96 Å (of which 3 Ba are now 2.89 to 3.35 Å away), and lies 0.5 Å off the site, and one O atom has moved 0.9 Å towards the defect's site.", "HSE06 often makes so wide a gap too narrow, by a few tenths of an eV or, in the widest, by over 2 eV, so levels may lie further from one edge or both than is given, and one just inside the true gap may be missed.", "Another form of this crystal is 4 meV per atom lower, so this one may be unstable to a distortion that this supercell can't hold."], "on_the_method": {"known_error": "Only two deep acceptors' levels were checked, which were 0.06 and 0.13 eV deeper than measured."}}, "run_times": {"this_property": ["Our DFT code, r²SCAN single point (7 atoms, 72 k-points): 5 s on 4 vCPUs (Intel Xeon).", "Our DFT code, HSE06 single point with band energies (7 atoms, 75 k-points, bands at 2 k-points): 17 s on 16 vCPUs (Intel Xeon).", "Our DFT code, r²SCAN single point with band energies (7 atoms, 147 k-points, bands at 4 k-points): 5 s on 4 vCPUs (Intel Xeon).", "Our DFT code, r²SCAN DFPT Γ-point phonons, permittivity and Born charges with their ground state (7 atoms, 72 k-points, further k-points of its own for the field's response): 31 s on 4 vCPUs (AMD EPYC).", "pydefect, finite-size charge corrections, 25 runs: 2 to 3 s each on 4 vCPUs, summing to 63 s.", "Its runs, timed or not, include those on the perfect crystal, and the semilocal search for the defect's structures."]}}